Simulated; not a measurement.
{"material": "amorphous Ta₀.₉Ga₀.₁O₂.₄ on 4H-SiC", "family": "amorphous insulators on GaN and silicon carbide", "design": {"channel": "4H-SiC", "host": "Ta", "guest": "Ga", "share": 0.1, "nitrogen": 0}, "what": "one periodic stack of amorphous Ta₀.₉Ga₀.₁O₂.₄ and 4H-SiC(0001), with two interfaces", "formula": "Ga3Ta25C120H24O79Si120", "method": "Quenched from the melt with the learned potential PET-MAD, and partly relaxed in r²SCAN with the channel's inner planes held. The barriers use this stack's line-up, HSE06 edges for the channel, and dielectric-dependent PBE0 edges for the vibrating glass. The channel is two mirrored halves, whose backs are capped with hydrogen and face each other across a gap.", "check_against_measurements": {"summary": "Barriers for holes were compared with 18 photoemission values from three groups, mostly of simple oxides on GaN. A change of insulator within one group's values was 0.63 eV off, against 1.03 eV for predicting no change, but among the metal oxides alone it was hardly better than predicting no change. Barriers for electrons failed the same check (1.6 eV off, no better than no change), and oxynitrides, the interface's own dipole and the other properties are unchecked.", "properties": {"barrier for holes": {"bar": "missed, with an error in a change of 0.63 eV, where 0.5 was allowed and predicting no change gives 1.03", "least_change_taken_as_resolved": "0.65 eV"}}, "failed": {"barrier for electrons": "an error in a change of 1.63 eV, against a bar of 0.50 and 1.60 for predicting no change"}}, "known_limit": "Against 12 measured cases on GaN and SiC, ten of this method's conduction edges were within about 0.8 eV, as often high as low. MgO's was about 3 eV too low, and that of an oxide of Al and Ti 1.5 eV too high. So a change in the barrier for electrons between insulators was no better than predicting none.", "caveats": ["By our own rule, a cell is partly crystallised if its cations' strongest Bragg peak is over half a perfect crystal's. Glassy ones have 0.15 to 0.4 of it, and some lie between.", "The hybrid's gaps of these glasses can miss those of real films by about 2 eV either way. Silica's is 9.9 eV against a measured 8.9 (Afanas'ev and Stesmans, 2000), and MgO's barriers on GaN are 2.3 eV for holes and 0.1 for electrons, against a measured 1.2 and 2.8 (Supardan and colleagues, 2019)."], "quench_ps": 13.8, "partly_crystallised": false, "strongest_bragg_peak_of_the_cations": 0.29, "barriers_ev": {"electrons": 0.505, "holes": 2.013}, "r2scan_gap_at_one_k_point_ev": 2.718, "largest_force_left_ev_angstrom": 0.034, "structure_from_learned_potential": {"lattice_angstrom": [[9.228, 5.328, 0.0], [-9.228, 5.328, 0.0], [0.0, 0.0, 46.78]], "sites_fractional": [["Si", 0.0026, 0.501, 0.5861], ["Si", 0.1587, 0.8307, 0.5875], ["Si", 0.9995, 0.0069, 0.5843], ["Si", 0.1669, 0.3376, 0.5835], ["Si", 0.3323, 0.6677, 0.5858], ["Si", 0.3262, 0.1684, 0.5872], ["Si", 0.504, 0.5041, 0.5875], ["Si", 0.6706, 0.8387, 0.5839], ["Si", 0.4981, 0.0038, 0.5869], ["Si", 0.6688, 0.3332, 0.5867], ["Si", 0.8347, 0.6706, 0.5853], ["Si", 0.8304, 0.1674, 0.5854], ["C", 0.1666, 0.6691, 0.5726], ["C", 0.3287, 0.0001, 0.5746], ["C", 0.1662, 0.1705, 0.5711], ["C", 0.3373, 0.5038, 0.5726], ["C", 0.4991, 0.8362, 0.5735], ["C", 0.4997, 0.3343, 0.5745], ["C", 0.6667, 0.6681, 0.5723], ["C", 0.8339, 0.0048, 0.5708], ["C", 0.6643, 0.1668, 0.572], ["C", 0.8347, 0.5016, 0.5732], ["C", 0.9995, 0.8378, 0.5722], ["C", 0.9979, 0.3339, 0.5719], ["Si", 0.1665, 0.6673, 0.5322], ["Si", 0.3322, 0.9999, 0.533], ["Si", 0.1667, 0.1671, 0.5315], ["Si", 0.3347, 0.5009, 0.532], ["Si", 0.4995, 0.8341, 0.5324], ["Si", 0.4998, 0.3334, 0.5329], ["Si", 0.6664, 0.6663, 0.532], ["Si", 0.8336, 0.0011, 0.5313], ["Si", 0.666, 0.1665, 0.532], ["Si", 0.8336, 0.4999, 0.5324], ["Si", 0.0002, 0.8341, 0.532], ["Si", 0.9991, 0.3332, 0.5318], ["C", 0.1667, 0.5, 0.5186], ["C", 0.3333, 0.8333, 0.5186], ["C", 0.1667, 1.0, 0.5186], ["C", 0.3333, 0.3333, 0.5186], ["C", 0.5, 0.6667, 0.5186], ["C", 0.5, 0.1667, 0.5186], ["C", 0.6667, 0.5, 0.5186], ["C", 0.8333, 0.8333, 0.5186], ["C", 0.6667, 1.0, 0.5186], ["C", 0.8333, 0.3333, 0.5186], ["C", 0.0, 0.6667, 0.5186], ["C", 0.0, 0.1667, 0.5186], ["Si", 0.1667, 0.5, 0.4782], ["Si", 0.3333, 0.8333, 0.4782], ["Si", 0.1667, 1.0, 0.4782], ["Si", 0.3333, 0.3333, 0.4782], ["Si", 0.5, 0.6667, 0.4782], ["Si", 0.5, 0.1667, 0.4782], ["Si", 0.6667, 0.5, 0.4782], ["Si", 0.8333, 0.8333, 0.4782], ["Si", 0.6667, 1.0, 0.4782], ["Si", 0.8333, 0.3333, 0.4782], ["Si", 0.0, 0.6667, 0.4782], ["Si", 0.0, 0.1667, 0.4782], ["C", 0.1667, 0.6667, 0.4647], ["C", 0.3333, 0.0, 0.4647], ["C", 0.1667, 0.1667, 0.4647], ["C", 0.3333, 0.5, 0.4647], ["C", 0.5, 0.8333, 0.4647], ["C", 0.5, 0.3333, 0.4647], ["C", 0.6667, 0.6667, 0.4647], ["C", 0.8333, 0.0, 0.4647], ["C", 0.6667, 0.1667, 0.4647], ["C", 0.8333, 0.5, 0.4647], ["C", 0.0, 0.8333, 0.4647], ["C", 0.0, 0.3333, 0.4647], ["Si", 0.1667, 0.6667, 0.4243], ["Si", 0.3333, 0.0, 0.4243], ["Si", 0.1667, 0.1667, 0.4243], ["Si", 0.3333, 0.5, 0.4243], ["Si", 0.5, 0.8333, 0.4243], ["Si", 0.5, 0.3333, 0.4243], ["Si", 0.6667, 0.6667, 0.4243], ["Si", 0.8333, 0.0, 0.4243], ["Si", 0.6667, 0.1667, 0.4243], ["Si", 0.8333, 0.5, 0.4243], ["Si", 0.0, 0.8333, 0.4243], ["Si", 0.0, 0.3333, 0.4243], ["C", 1.0, 0.5, 0.411], ["C", 0.1667, 0.8333, 0.411], ["C", 0.0, 0.0, 0.411], ["C", 0.1667, 0.3333, 0.411], ["C", 0.3333, 0.6667, 0.411], ["C", 0.3333, 0.1667, 0.411], ["C", 0.5, 0.5, 0.411], ["C", 0.6667, 0.8333, 0.411], ["C", 0.5, 1.0, 0.411], ["C", 0.6667, 0.3333, 0.411], ["C", 0.8333, 0.6667, 0.411], ["C", 0.8333, 0.1667, 0.411], ["Si", 1.0, 0.5, 0.3705], ["Si", 0.1667, 0.8333, 0.3705], ["Si", 0.0, 0.0, 0.3705], ["Si", 0.1667, 0.3333, 0.3705], ["Si", 0.3333, 0.6667, 0.3705], ["Si", 0.3333, 0.1667, 0.3705], ["Si", 0.5, 0.5, 0.3705], ["Si", 0.6667, 0.8333, 0.3705], ["Si", 0.5, 1.0, 0.3705], ["Si", 0.6667, 0.3333, 0.3705], ["Si", 0.8333, 0.6667, 0.3705], ["Si", 0.8333, 0.1667, 0.3705], ["C", 0.1667, 0.6667, 0.357], ["C", 0.3333, 0.0, 0.357], ["C", 0.1667, 0.1667, 0.357], ["C", 0.3333, 0.5, 0.357], ["C", 0.5, 0.8333, 0.357], ["C", 0.5, 0.3333, 0.357], ["C", 0.6667, 0.6667, 0.357], ["C", 0.8333, 0.0, 0.357], ["C", 0.6667, 0.1667, 0.357], ["C", 0.8333, 0.5, 0.357], ["C", 0.0, 0.8333, 0.357], ["C", 0.0, 0.3333, 0.357], ["H", 0.1667, 0.6667, 0.3342], ["H", 0.3333, 0.0, 0.3342], ["H", 0.1667, 0.1667, 0.3342], ["H", 0.3333, 0.5, 0.3342], ["H", 0.5, 0.8333, 0.3342], ["H", 0.5, 0.3333, 0.3342], ["H", 0.6667, 0.6667, 0.3342], ["H", 0.8333, 0.0, 0.3342], ["H", 0.6667, 0.1667, 0.3342], ["H", 0.8333, 0.5, 0.3342], ["H", 0.0, 0.8333, 0.3342], ["H", 0.0, 0.3333, 0.3342], ["Si", 0.0046, 0.5101, 0.9994], ["Si", 0.168, 0.8379, 0.0027], ["Si", 0.0067, 0.0029, 0.9986], ["Si", 0.1747, 0.3398, 0.999], ["Si", 0.3343, 0.6695, 0.0019], ["Si", 0.333, 0.1674, 0.9997], ["Si", 0.5017, 0.504, 0.0018], ["Si", 0.6658, 0.836, 0.0002], ["Si", 0.5, 0.9997, 0.0003], ["Si", 0.6673, 0.3442, 0.9973], ["Si", 0.8323, 0.6695, 0.0], ["Si", 0.8345, 0.1701, 0.9993], ["C", 0.1691, 0.671, 0.0146], ["C", 0.3357, 0.0034, 0.0141], ["C", 0.1684, 0.1712, 0.0131], ["C", 0.3354, 0.5038, 0.0143], ["C", 0.5005, 0.8348, 0.0145], ["C", 0.4997, 0.3353, 0.0131], ["C", 0.6676, 0.6706, 0.014], ["C", 0.8369, 0.0033, 0.0123], ["C", 0.6678, 0.1731, 0.0118], ["C", 0.8355, 0.5037, 0.0128], ["C", 0.9993, 0.835, 0.0138], ["C", 0.0038, 0.3387, 0.011], ["Si", 0.1669, 0.6673, 0.0544], ["Si", 0.3341, 0.0009, 0.0541], ["Si", 0.1668, 0.1676, 0.0534], ["Si", 0.3336, 0.5003, 0.0543], ["Si", 0.5001, 0.8335, 0.0543], ["Si", 0.5001, 0.3332, 0.0535], ["Si", 0.667, 0.6676, 0.054], ["Si", 0.8343, 0.0006, 0.0532], ["Si", 0.6669, 0.1684, 0.053], ["Si", 0.8335, 0.5002, 0.0534], ["Si", 0.9993, 0.8336, 0.0539], ["Si", 0.0005, 0.3341, 0.053], ["C", 0.1667, 0.5, 0.0672], ["C", 0.3333, 0.8333, 0.0672], ["C", 0.1667, 1.0, 0.0672], ["C", 0.3333, 0.3333, 0.0672], ["C", 0.5, 0.6667, 0.0672], ["C", 0.5, 0.1667, 0.0672], ["C", 0.6667, 0.5, 0.0672], ["C", 0.8333, 0.8333, 0.0672], ["C", 0.6667, 1.0, 0.0672], ["C", 0.8333, 0.3333, 0.0672], ["C", 0.0, 0.6667, 0.0672], ["C", 0.0, 0.1667, 0.0672], ["Si", 0.1667, 0.5, 0.1076], ["Si", 0.3333, 0.8333, 0.1076], ["Si", 0.1667, 1.0, 0.1076], ["Si", 0.3333, 0.3333, 0.1076], ["Si", 0.5, 0.6667, 0.1076], ["Si", 0.5, 0.1667, 0.1076], ["Si", 0.6667, 0.5, 0.1076], ["Si", 0.8333, 0.8333, 0.1076], ["Si", 0.6667, 1.0, 0.1076], ["Si", 0.8333, 0.3333, 0.1076], ["Si", 0.0, 0.6667, 0.1076], ["Si", 0.0, 0.1667, 0.1076], ["C", 0.1667, 0.6667, 0.1211], ["C", 0.3333, 0.0, 0.1211], ["C", 0.1667, 0.1667, 0.1211], ["C", 0.3333, 0.5, 0.1211], ["C", 0.5, 0.8333, 0.1211], ["C", 0.5, 0.3333, 0.1211], ["C", 0.6667, 0.6667, 0.1211], ["C", 0.8333, 0.0, 0.1211], ["C", 0.6667, 0.1667, 0.1211], ["C", 0.8333, 0.5, 0.1211], ["C", 0.0, 0.8333, 0.1211], ["C", 0.0, 0.3333, 0.1211], ["Si", 0.1667, 0.6667, 0.1615], ["Si", 0.3333, 0.0, 0.1615], ["Si", 0.1667, 0.1667, 0.1615], ["Si", 0.3333, 0.5, 0.1615], ["Si", 0.5, 0.8333, 0.1615], ["Si", 0.5, 0.3333, 0.1615], ["Si", 0.6667, 0.6667, 0.1615], ["Si", 0.8333, 0.0, 0.1615], ["Si", 0.6667, 0.1667, 0.1615], ["Si", 0.8333, 0.5, 0.1615], ["Si", 0.0, 0.8333, 0.1615], ["Si", 0.0, 0.3333, 0.1615], ["C", 1.0, 0.5, 0.1748], ["C", 0.1667, 0.8333, 0.1748], ["C", 0.0, 0.0, 0.1748], ["C", 0.1667, 0.3333, 0.1748], ["C", 0.3333, 0.6667, 0.1748], ["C", 0.3333, 0.1667, 0.1748], ["C", 0.5, 0.5, 0.1748], ["C", 0.6667, 0.8333, 0.1748], ["C", 0.5, 1.0, 0.1748], ["C", 0.6667, 0.3333, 0.1748], ["C", 0.8333, 0.6667, 0.1748], ["C", 0.8333, 0.1667, 0.1748], ["Si", 1.0, 0.5, 0.2153], ["Si", 0.1667, 0.8333, 0.2153], ["Si", 0.0, 0.0, 0.2153], ["Si", 0.1667, 0.3333, 0.2153], ["Si", 0.3333, 0.6667, 0.2153], ["Si", 0.3333, 0.1667, 0.2153], ["Si", 0.5, 0.5, 0.2153], ["Si", 0.6667, 0.8333, 0.2153], ["Si", 0.5, 1.0, 0.2153], ["Si", 0.6667, 0.3333, 0.2153], ["Si", 0.8333, 0.6667, 0.2153], ["Si", 0.8333, 0.1667, 0.2153], ["C", 0.1667, 0.6667, 0.2288], ["C", 0.3333, 0.0, 0.2288], ["C", 0.1667, 0.1667, 0.2288], ["C", 0.3333, 0.5, 0.2288], ["C", 0.5, 0.8333, 0.2288], ["C", 0.5, 0.3333, 0.2288], ["C", 0.6667, 0.6667, 0.2288], ["C", 0.8333, 0.0, 0.2288], ["C", 0.6667, 0.1667, 0.2288], ["C", 0.8333, 0.5, 0.2288], ["C", 0.0, 0.8333, 0.2288], ["C", 0.0, 0.3333, 0.2288], ["H", 0.1667, 0.6667, 0.2516], ["H", 0.3333, 0.0, 0.2516], ["H", 0.1667, 0.1667, 0.2516], ["H", 0.3333, 0.5, 0.2516], ["H", 0.5, 0.8333, 0.2516], ["H", 0.5, 0.3333, 0.2516], ["H", 0.6667, 0.6667, 0.2516], ["H", 0.8333, 0.0, 0.2516], ["H", 0.6667, 0.1667, 0.2516], ["H", 0.8333, 0.5, 0.2516], ["H", 0.0, 0.8333, 0.2516], ["H", 0.0, 0.3333, 0.2516], ["O", 0.1704, 0.4367, 0.7242], ["Ta", 0.2106, 0.7562, 0.7009], ["Ta", 0.4919, 0.2845, 0.8216], ["Ta", 0.279, 0.3472, 0.7053], ["O", 0.9365, 0.3447, 0.7699], ["Ta", 0.5321, 0.2012, 0.8951], ["O", 0.5037, 0.5147, 0.9664], ["O", 0.3295, 0.2932, 0.8056], ["O", 0.6857, 0.3268, 0.8144], ["O", 0.0808, 0.1675, 0.716], ["O", 0.8664, 0.0308, 0.8628], ["O", 0.228, 0.6101, 0.8544], ["O", 0.6331, 0.239, 0.6788], ["O", 0.6781, 0.3179, 0.6214], ["O", 0.8165, 0.1593, 0.6206], ["O", 0.0475, 0.5804, 0.9094], ["O", 0.2927, 0.1705, 0.6214], ["O", 0.2674, 0.2061, 0.6777], ["O", 0.5031, 0.9811, 0.966], ["Ta", 0.6091, 0.6818, 0.8325], ["O", 0.3092, 0.6873, 0.6773], ["O", 0.6472, 0.3899, 0.9078], ["O", 0.4341, 0.1253, 0.7949], ["O", 0.7787, 0.4924, 0.7239], ["Ta", 0.1528, 0.513, 0.8877], ["O", 0.9992, 0.0311, 0.6192], ["Ta", 0.8143, 0.9521, 0.6501], ["Ta", 0.2747, 0.7241, 0.8143], ["O", 0.8251, 0.5217, 0.7774], ["O", 0.4604, 0.72, 0.8198], ["O", 0.0341, 0.9995, 0.9645], ["O", 0.0423, 0.9937, 0.9099], ["Ta", 0.157, 0.2019, 0.6456], ["O", 0.7832, 0.5789, 0.6687], ["O", 0.0293, 0.546, 0.9648], ["O", 0.0468, 0.1504, 0.767], ["Ta", 0.3468, 0.5127, 0.9381], ["Ta", 0.1845, 0.0104, 0.9366], ["O", 0.655, 0.8441, 0.9654], ["O", 0.8411, 0.6764, 0.6199], ["O", 0.3204, 0.6542, 0.621], ["Ta", 0.6116, 0.575, 0.6604], ["O", 0.3087, 0.657, 0.9163], ["Ta", 0.0019, 0.2813, 0.7392], ["Ta", 0.8384, 0.1855, 0.8591], ["O", 0.2087, 0.3656, 0.9641], ["O", 0.9781, 0.1315, 0.6637], ["Ta", 0.6591, 0.1571, 0.6459], ["O", 0.0757, 0.6607, 0.7316], ["Ta", 0.6717, 0.0065, 0.9423], ["O", 0.6643, 0.379, 0.9632], ["O", 0.0055, 0.7871, 0.7823], ["O", 0.1265, 0.8077, 0.6222], ["Ta", 0.6723, 0.5375, 0.9365], ["Ta", 0.8853, 0.4249, 0.8025], ["Ta", 0.1775, 0.5463, 0.6492], ["O", 0.1846, 0.8256, 0.8286], ["Ta", 0.9091, 0.6533, 0.7461], ["O", 0.5561, 0.4877, 0.8324], ["Ta", 0.9773, 0.7644, 0.8225], ["O", 0.5117, 0.5449, 0.9176], ["O", 0.3219, 0.6594, 0.966], ["O", 0.3522, 0.3375, 0.7406], ["O", 0.1483, 0.8596, 0.6803], ["O", 0.8493, 0.2479, 0.7163], ["O", 0.5897, 0.0917, 0.9179], ["O", 0.6622, 0.7603, 0.6681], ["O", 0.1947, 0.3967, 0.6682], ["O", 0.1711, 0.8419, 0.9673], ["O", 0.9311, 0.8679, 0.6637], ["Ga", 0.0453, 0.0092, 0.7396], ["O", 0.8214, 0.1566, 0.9637], ["O", 0.4474, 0.2074, 0.8579], ["O", 0.5201, 0.5153, 0.6231], ["O", 0.9602, 0.8441, 0.8584], ["O", 0.2035, 0.8576, 0.9182], ["O", 0.9135, 0.8243, 0.7316], ["O", 0.896, 0.2672, 0.8235], ["O", 0.0236, 0.4999, 0.6207], ["O", 0.7979, 0.6966, 0.912], ["O", 0.5039, 0.0204, 0.6225], ["O", 0.918, 0.5749, 0.8317], ["O", 0.0474, 0.5964, 0.6704], ["Ta", 0.1732, 0.6949, 0.9398], ["Ta", 0.9776, 0.7285, 0.6527], ["O", 0.6956, 0.8559, 0.6179], ["O", 0.8115, 0.6626, 0.9655], ["O", 0.9772, 0.3384, 0.8807], ["O", 0.1169, 0.5659, 0.7998], ["Ta", 0.3965, 0.0227, 0.7597], ["Ga", 0.2499, 0.2279, 0.7719], ["Ga", 0.701, 0.2954, 0.716], ["O", 0.2312, 0.0529, 0.7539], ["O", 0.1693, 0.348, 0.6185], ["O", 0.6981, 0.0243, 0.6664], ["O", 0.2282, 0.402, 0.9067], ["Ta", 0.8612, 0.8733, 0.8898], ["O", 0.3507, 0.1395, 0.9122], ["O", 0.3479, 0.8981, 0.7246], ["O", 0.6652, 0.7509, 0.8684], ["O", 0.3597, 0.8529, 0.7821], ["O", 0.7549, 0.9523, 0.9134], ["O", 0.784, 0.7609, 0.8135], ["O", 0.563, 0.1663, 0.7421], ["O", 0.4719, 0.4791, 0.6886], ["O", 0.32, 0.1486, 0.9653], ["O", 0.6593, 0.1626, 0.8672]]}, "structure_after_r2scan": {"lattice_angstrom": [[9.228, 5.328, 0.0], [-9.228, 5.328, 0.0], [0.0, 0.0, 46.78]], "sites_fractional": [["Si", 0.0012, 0.4983, 0.5858], ["Si", 0.1577, 0.8275, 0.5871], ["Si", 0.9971, 0.0021, 0.5842], ["Si", 0.1643, 0.3342, 0.5836], ["Si", 0.3306, 0.6642, 0.5856], ["Si", 0.3253, 0.1658, 0.5867], ["Si", 0.5025, 0.5004, 0.5871], ["Si", 0.6692, 0.8353, 0.584], ["Si", 0.4968, 0.9999, 0.5866], ["Si", 0.6658, 0.329, 0.587], ["Si", 0.832, 0.6664, 0.5859], ["Si", 0.8303, 0.1665, 0.585], ["C", 0.1657, 0.6667, 0.5724], ["C", 0.3278, 0.9975, 0.5745], ["C", 0.1638, 0.1675, 0.5712], ["C", 0.3352, 0.5, 0.5727], ["C", 0.498, 0.8328, 0.5735], ["C", 0.4984, 0.3313, 0.5741], ["C", 0.6655, 0.6655, 0.5723], ["C", 0.8325, 0.0023, 0.571], ["C", 0.663, 0.1641, 0.5719], ["C", 0.8326, 0.4984, 0.5735], ["C", 0.9972, 0.8338, 0.5724], ["C", 0.9973, 0.3322, 0.5716], ["Si", 0.1664, 0.6669, 0.5321], ["Si", 0.3321, 0.9994, 0.5329], ["Si", 0.1662, 0.1668, 0.5315], ["Si", 0.3343, 0.5001, 0.5321], ["Si", 0.4993, 0.8334, 0.5323], ["Si", 0.4997, 0.3329, 0.5328], ["Si", 0.6664, 0.6659, 0.532], ["Si", 0.8335, 0.0008, 0.5313], ["Si", 0.6658, 0.1661, 0.532], ["Si", 0.8331, 0.4994, 0.5326], ["Si", 0.9995, 0.8333, 0.5321], ["Si", 0.999, 0.3329, 0.5316], ["C", 0.1667, 0.5, 0.5186], ["C", 0.3333, 0.8333, 0.5186], ["C", 0.1667, 1.0, 0.5186], ["C", 0.3333, 0.3333, 0.5186], ["C", 0.5, 0.6667, 0.5186], ["C", 0.5, 0.1667, 0.5186], ["C", 0.6667, 0.5, 0.5186], ["C", 0.8333, 0.8333, 0.5186], ["C", 0.6667, 1.0, 0.5186], ["C", 0.8333, 0.3333, 0.5186], ["C", 0.0, 0.6667, 0.5186], ["C", 0.0, 0.1667, 0.5186], ["Si", 0.1667, 0.5, 0.4782], ["Si", 0.3333, 0.8333, 0.4782], ["Si", 0.1667, 1.0, 0.4782], ["Si", 0.3333, 0.3333, 0.4782], ["Si", 0.5, 0.6667, 0.4782], ["Si", 0.5, 0.1667, 0.4782], ["Si", 0.6667, 0.5, 0.4782], ["Si", 0.8333, 0.8333, 0.4782], ["Si", 0.6667, 1.0, 0.4782], ["Si", 0.8333, 0.3333, 0.4782], ["Si", 0.0, 0.6667, 0.4782], ["Si", 0.0, 0.1667, 0.4782], ["C", 0.1667, 0.6667, 0.4647], ["C", 0.3333, 0.0, 0.4647], ["C", 0.1667, 0.1667, 0.4647], ["C", 0.3333, 0.5, 0.4647], ["C", 0.5, 0.8333, 0.4647], ["C", 0.5, 0.3333, 0.4647], ["C", 0.6667, 0.6667, 0.4647], ["C", 0.8333, 0.0, 0.4647], ["C", 0.6667, 0.1667, 0.4647], ["C", 0.8333, 0.5, 0.4647], ["C", 0.0, 0.8333, 0.4647], ["C", 0.0, 0.3333, 0.4647], ["Si", 0.1667, 0.6667, 0.4243], ["Si", 0.3333, 0.0, 0.4243], ["Si", 0.1667, 0.1667, 0.4243], ["Si", 0.3333, 0.5, 0.4243], ["Si", 0.5, 0.8333, 0.4243], ["Si", 0.5, 0.3333, 0.4243], ["Si", 0.6667, 0.6667, 0.4243], ["Si", 0.8333, 0.0, 0.4243], ["Si", 0.6667, 0.1667, 0.4243], ["Si", 0.8333, 0.5, 0.4243], ["Si", 0.0, 0.8333, 0.4243], ["Si", 0.0, 0.3333, 0.4243], ["C", 1.0, 0.5, 0.411], ["C", 0.1667, 0.8333, 0.411], ["C", 0.0, 0.0, 0.411], ["C", 0.1667, 0.3333, 0.411], ["C", 0.3333, 0.6667, 0.411], ["C", 0.3333, 0.1667, 0.411], ["C", 0.5, 0.5, 0.411], ["C", 0.6667, 0.8333, 0.411], ["C", 0.5, 1.0, 0.411], ["C", 0.6667, 0.3333, 0.411], ["C", 0.8333, 0.6667, 0.411], ["C", 0.8333, 0.1667, 0.411], ["Si", 1.0, 0.5, 0.3705], ["Si", 0.1667, 0.8333, 0.3705], ["Si", 0.0, 0.0, 0.3705], ["Si", 0.1667, 0.3333, 0.3705], ["Si", 0.3333, 0.6667, 0.3705], ["Si", 0.3333, 0.1667, 0.3705], ["Si", 0.5, 0.5, 0.3705], ["Si", 0.6667, 0.8333, 0.3705], ["Si", 0.5, 1.0, 0.3705], ["Si", 0.6667, 0.3333, 0.3705], ["Si", 0.8333, 0.6667, 0.3705], ["Si", 0.8333, 0.1667, 0.3705], ["C", 0.1667, 0.6667, 0.357], ["C", 0.3333, 0.0, 0.357], ["C", 0.1667, 0.1667, 0.357], ["C", 0.3333, 0.5, 0.357], ["C", 0.5, 0.8333, 0.357], ["C", 0.5, 0.3333, 0.357], ["C", 0.6667, 0.6667, 0.357], ["C", 0.8333, 0.0, 0.357], ["C", 0.6667, 0.1667, 0.357], ["C", 0.8333, 0.5, 0.357], ["C", 0.0, 0.8333, 0.357], ["C", 0.0, 0.3333, 0.357], ["H", 0.1667, 0.6667, 0.3342], ["H", 0.3333, 0.0, 0.3342], ["H", 0.1667, 0.1667, 0.3342], ["H", 0.3333, 0.5, 0.3342], ["H", 0.5, 0.8333, 0.3342], ["H", 0.5, 0.3333, 0.3342], ["H", 0.6667, 0.6667, 0.3342], ["H", 0.8333, 0.0, 0.3342], ["H", 0.6667, 0.1667, 0.3342], ["H", 0.8333, 0.5, 0.3342], ["H", 0.0, 0.8333, 0.3342], ["H", 0.0, 0.3333, 0.3342], ["Si", 0.0032, 0.5062, 0.9995], ["Si", 0.1677, 0.8338, 0.0023], ["Si", 0.0065, 0.9991, 0.9984], ["Si", 0.1742, 0.3362, 0.9992], ["Si", 0.3342, 0.6664, 0.0019], ["Si", 0.3323, 0.1633, 0.9996], ["Si", 0.5015, 0.4995, 0.0023], ["Si", 0.6647, 0.8311, 0.0007], ["Si", 0.5013, 0.997, 0.0003], ["Si", 0.6674, 0.3391, 0.9981], ["Si", 0.8312, 0.6653, 0.0001], ["Si", 0.8335, 0.1654, 0.9989], ["C", 0.1687, 0.6677, 0.0144], ["C", 0.3357, 0.9999, 0.0138], ["C", 0.168, 0.1679, 0.013], ["C", 0.3353, 0.501, 0.0144], ["C", 0.5001, 0.8317, 0.0146], ["C", 0.4992, 0.331, 0.0132], ["C", 0.6672, 0.6671, 0.0142], ["C", 0.8365, 0.9997, 0.0121], ["C", 0.6684, 0.1698, 0.0119], ["C", 0.835, 0.5005, 0.0131], ["C", 0.9991, 0.8316, 0.0135], ["C", 0.0026, 0.3349, 0.0107], ["Si", 0.1669, 0.6669, 0.0543], ["Si", 0.3341, 0.0003, 0.0539], ["Si", 0.1667, 0.167, 0.0534], ["Si", 0.3336, 0.5, 0.0543], ["Si", 0.4997, 0.8328, 0.0543], ["Si", 0.4997, 0.3322, 0.0536], ["Si", 0.6669, 0.667, 0.0542], ["Si", 0.8343, 0.9999, 0.0531], ["Si", 0.667, 0.1678, 0.053], ["Si", 0.8335, 0.4998, 0.0535], ["Si", 0.9992, 0.8329, 0.0538], ["Si", 0.0002, 0.3333, 0.0529], ["C", 0.1667, 0.5, 0.0672], ["C", 0.3333, 0.8333, 0.0672], ["C", 0.1667, 1.0, 0.0672], ["C", 0.3333, 0.3333, 0.0672], ["C", 0.5, 0.6667, 0.0672], ["C", 0.5, 0.1667, 0.0672], ["C", 0.6667, 0.5, 0.0672], ["C", 0.8333, 0.8333, 0.0672], ["C", 0.6667, 1.0, 0.0672], ["C", 0.8333, 0.3333, 0.0672], ["C", 0.0, 0.6667, 0.0672], ["C", 0.0, 0.1667, 0.0672], ["Si", 0.1667, 0.5, 0.1076], ["Si", 0.3333, 0.8333, 0.1076], ["Si", 0.1667, 1.0, 0.1076], ["Si", 0.3333, 0.3333, 0.1076], ["Si", 0.5, 0.6667, 0.1076], ["Si", 0.5, 0.1667, 0.1076], ["Si", 0.6667, 0.5, 0.1076], ["Si", 0.8333, 0.8333, 0.1076], ["Si", 0.6667, 1.0, 0.1076], ["Si", 0.8333, 0.3333, 0.1076], ["Si", 0.0, 0.6667, 0.1076], ["Si", 0.0, 0.1667, 0.1076], ["C", 0.1667, 0.6667, 0.1211], ["C", 0.3333, 0.0, 0.1211], ["C", 0.1667, 0.1667, 0.1211], ["C", 0.3333, 0.5, 0.1211], ["C", 0.5, 0.8333, 0.1211], ["C", 0.5, 0.3333, 0.1211], ["C", 0.6667, 0.6667, 0.1211], ["C", 0.8333, 0.0, 0.1211], ["C", 0.6667, 0.1667, 0.1211], ["C", 0.8333, 0.5, 0.1211], ["C", 0.0, 0.8333, 0.1211], ["C", 0.0, 0.3333, 0.1211], ["Si", 0.1667, 0.6667, 0.1615], ["Si", 0.3333, 0.0, 0.1615], ["Si", 0.1667, 0.1667, 0.1615], ["Si", 0.3333, 0.5, 0.1615], ["Si", 0.5, 0.8333, 0.1615], ["Si", 0.5, 0.3333, 0.1615], ["Si", 0.6667, 0.6667, 0.1615], ["Si", 0.8333, 0.0, 0.1615], ["Si", 0.6667, 0.1667, 0.1615], ["Si", 0.8333, 0.5, 0.1615], ["Si", 0.0, 0.8333, 0.1615], ["Si", 0.0, 0.3333, 0.1615], ["C", 1.0, 0.5, 0.1748], ["C", 0.1667, 0.8333, 0.1748], ["C", 0.0, 0.0, 0.1748], ["C", 0.1667, 0.3333, 0.1748], ["C", 0.3333, 0.6667, 0.1748], ["C", 0.3333, 0.1667, 0.1748], ["C", 0.5, 0.5, 0.1748], ["C", 0.6667, 0.8333, 0.1748], ["C", 0.5, 1.0, 0.1748], ["C", 0.6667, 0.3333, 0.1748], ["C", 0.8333, 0.6667, 0.1748], ["C", 0.8333, 0.1667, 0.1748], ["Si", 1.0, 0.5, 0.2153], ["Si", 0.1667, 0.8333, 0.2153], ["Si", 0.0, 0.0, 0.2153], ["Si", 0.1667, 0.3333, 0.2153], ["Si", 0.3333, 0.6667, 0.2153], ["Si", 0.3333, 0.1667, 0.2153], ["Si", 0.5, 0.5, 0.2153], ["Si", 0.6667, 0.8333, 0.2153], ["Si", 0.5, 1.0, 0.2153], ["Si", 0.6667, 0.3333, 0.2153], ["Si", 0.8333, 0.6667, 0.2153], ["Si", 0.8333, 0.1667, 0.2153], ["C", 0.1667, 0.6667, 0.2288], ["C", 0.3333, 0.0, 0.2288], ["C", 0.1667, 0.1667, 0.2288], ["C", 0.3333, 0.5, 0.2288], ["C", 0.5, 0.8333, 0.2288], ["C", 0.5, 0.3333, 0.2288], ["C", 0.6667, 0.6667, 0.2288], ["C", 0.8333, 0.0, 0.2288], ["C", 0.6667, 0.1667, 0.2288], ["C", 0.8333, 0.5, 0.2288], ["C", 0.0, 0.8333, 0.2288], ["C", 0.0, 0.3333, 0.2288], ["H", 0.1667, 0.6667, 0.2516], ["H", 0.3333, 0.0, 0.2516], ["H", 0.1667, 0.1667, 0.2516], ["H", 0.3333, 0.5, 0.2516], ["H", 0.5, 0.8333, 0.2516], ["H", 0.5, 0.3333, 0.2516], ["H", 0.6667, 0.6667, 0.2516], ["H", 0.8333, 0.0, 0.2516], ["H", 0.6667, 0.1667, 0.2516], ["H", 0.8333, 0.5, 0.2516], ["H", 0.0, 0.8333, 0.2516], ["H", 0.0, 0.3333, 0.2516], ["O", 0.1782, 0.4066, 0.725], ["Ta", 0.2121, 0.7237, 0.7006], ["Ta", 0.4981, 0.2488, 0.8214], ["Ta", 0.2887, 0.3241, 0.7045], ["O", 0.9403, 0.3003, 0.771], ["Ta", 0.5304, 0.1788, 0.8952], ["O", 0.5037, 0.5028, 0.9669], ["O", 0.3443, 0.2659, 0.8037], ["O", 0.6894, 0.2873, 0.8127], ["O", 0.0837, 0.1373, 0.7157], ["O", 0.8595, 0.997, 0.8621], ["O", 0.2294, 0.5774, 0.8541], ["O", 0.6377, 0.2205, 0.6791], ["O", 0.6686, 0.3092, 0.6218], ["O", 0.8218, 0.1659, 0.6203], ["O", 0.0495, 0.5577, 0.9087], ["O", 0.2923, 0.1675, 0.6208], ["O", 0.2636, 0.1799, 0.6768], ["O", 0.5111, 0.9803, 0.9661], ["Ta", 0.6107, 0.6424, 0.8328], ["O", 0.3099, 0.6547, 0.6769], ["O", 0.6398, 0.3671, 0.9084], ["O", 0.4347, 0.0854, 0.7952], ["O", 0.7746, 0.4609, 0.724], ["Ta", 0.1572, 0.4885, 0.8883], ["O", 0.9958, 0.0194, 0.6194], ["Ta", 0.8143, 0.9316, 0.6506], ["Ta", 0.2784, 0.6863, 0.814], ["O", 0.8348, 0.4855, 0.7764], ["O", 0.4608, 0.6764, 0.819], ["O", 0.0336, 0.9932, 0.9642], ["O", 0.0414, 0.9721, 0.9093], ["Ta", 0.1538, 0.1878, 0.6457], ["O", 0.7924, 0.5608, 0.6687], ["O", 0.0253, 0.5397, 0.9649], ["O", 0.0554, 0.1168, 0.7669], ["Ta", 0.3529, 0.5049, 0.9389], ["Ta", 0.1831, 0.9957, 0.9373], ["O", 0.6517, 0.8318, 0.9657], ["O", 0.8324, 0.667, 0.6208], ["O", 0.3169, 0.6468, 0.6207], ["Ta", 0.6204, 0.5556, 0.6588], ["O", 0.3088, 0.6411, 0.9161], ["Ta", 0.0077, 0.2476, 0.7387], ["Ta", 0.8467, 0.1623, 0.8615], ["O", 0.2091, 0.3609, 0.9644], ["O", 0.9746, 0.1123, 0.6645], ["Ta", 0.6608, 0.1459, 0.6449], ["O", 0.0746, 0.6243, 0.731], ["Ta", 0.6736, 0.9917, 0.9422], ["O", 0.6662, 0.3682, 0.9636], ["O", 0.004, 0.752, 0.7822], ["O", 0.1244, 0.8013, 0.6218], ["Ta", 0.6733, 0.5222, 0.9371], ["Ta", 0.8918, 0.3891, 0.8022], ["Ta", 0.1769, 0.5228, 0.6476], ["O", 0.1875, 0.7885, 0.828], ["Ta", 0.9103, 0.6209, 0.7457], ["O", 0.5636, 0.4489, 0.8339], ["Ta", 0.9817, 0.7325, 0.8228], ["O", 0.5221, 0.543, 0.9183], ["O", 0.322, 0.654, 0.9658], ["O", 0.3598, 0.304, 0.7391], ["O", 0.1507, 0.8318, 0.6811], ["O", 0.855, 0.222, 0.7165], ["O", 0.5788, 0.057, 0.9159], ["O", 0.6692, 0.7395, 0.6681], ["O", 0.1977, 0.3735, 0.6686], ["O", 0.1708, 0.8338, 0.9668], ["O", 0.94, 0.8533, 0.6642], ["Ga", 0.051, 0.9782, 0.7391], ["O", 0.8198, 0.1465, 0.9631], ["O", 0.4432, 0.1681, 0.8575], ["O", 0.5179, 0.5066, 0.6226], ["O", 0.9612, 0.8133, 0.8584], ["O", 0.1988, 0.8401, 0.9177], ["O", 0.9189, 0.794, 0.7312], ["O", 0.9129, 0.2494, 0.8267], ["O", 0.0205, 0.4968, 0.6205], ["O", 0.8054, 0.6749, 0.9117], ["O", 0.5026, 0.0101, 0.6222], ["O", 0.9194, 0.542, 0.831], ["O", 0.0514, 0.5726, 0.6701], ["Ta", 0.1702, 0.6793, 0.9391], ["Ta", 0.9828, 0.7124, 0.6527], ["O", 0.6944, 0.8497, 0.6181], ["O", 0.8083, 0.6543, 0.9656], ["O", 0.9877, 0.3032, 0.8848], ["O", 0.1216, 0.5301, 0.799], ["Ta", 0.401, 0.9863, 0.7596], ["Ga", 0.2585, 0.1946, 0.7707], ["Ga", 0.7041, 0.265, 0.7165], ["O", 0.2375, 0.0188, 0.7531], ["O", 0.1612, 0.3412, 0.6192], ["O", 0.6962, 0.0063, 0.6645], ["O", 0.2445, 0.3895, 0.9074], ["Ta", 0.8619, 0.8489, 0.8896], ["O", 0.3499, 0.1192, 0.9124], ["O", 0.3506, 0.8616, 0.7247], ["O", 0.6667, 0.7179, 0.8683], ["O", 0.3647, 0.8159, 0.7818], ["O", 0.7606, 0.9344, 0.9139], ["O", 0.784, 0.7224, 0.8136], ["O", 0.5675, 0.1307, 0.7421], ["O", 0.4781, 0.4554, 0.6869], ["O", 0.3186, 0.1414, 0.965], ["O", 0.6758, 0.1592, 0.8682]]}, "definitions": "The barrier for holes is the channel's valence edge less the insulator's, and that for electrons is the insulator's conduction edge less the channel's. By our own rule, the glass's valence edge passes over one filled level for every 20 anions, which in oxides usually puts it 0.2 to 0.7 eV under the highest, and with nitrogen can put it further. Its conduction edge passes over up to as many empty levels that are spread over fewer than ten atoms.", "run_times": ["r²SCAN and HSE06 on the channel's crystal (8 atoms): 8 s on 16 vCPUs (Intel Xeon).", "melt, quench and vibrations of the glass with PET-MAD, 6 runs (102 atoms): 1,835 to 2,426 s each on 4 vCPUs (AMD EPYC).", "r²SCAN relaxation of the glass in the DFT code, 6 runs (102 atoms): 229 to 603 s each on 16 vCPUs (AMD EPYC).", "levels of the glass in the DFT code, once with HSE06 and twice with dielectric-dependent PBE0, 6 runs (102 atoms): 253 to 460 s each on 16 vCPUs (AMD EPYC, Intel Xeon).", "melt and quench of the insulator on the channel with PET-MAD, 10 runs (275 atoms): 1,042 to 1,812 s each on 16 vCPUs (AMD EPYC).", "r²SCAN relaxation of the stack in the DFT code, 10 runs (371 atoms): 186 to 407 s each on 16 vCPUs (AMD EPYC, Intel Xeon)."]}